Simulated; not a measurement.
{"formula": "Ba2Pd6SiSb", "space_group": "R-3m", "property": "relaxed structure and formation energy", "method": {"name": "r²SCAN", "program": "dft", "known_error": "On alloys and other crystals with few anions or none in our tests, it missed measured formation enthalpies by 0.05 eV per atom and volumes by 1.5% on average. Its competing phases and elements may have used any of our builds. Put on one zero, their energies agreed within 0.13 meV per atom in nine of ten, but about one magnetic run in fifty ended in another state."}, "notes": ["A learned potential took the relaxation's first steps, and DFT finished it. No distortion of lower symmetry was looked for, except any that an order of spins or orbitals brings, so the crystal may be unstable against one.", "The values with spin–orbit coupling rest on a further run, with no atom moved. All the others leave it out.", "The hull is built from a list of measured and predicted phases of these elements, in the same method. Most of those were relaxed by a learned potential and then loosely by DFT, which in a few left the potential's cell as it was.", "In our tests the cohesive energies of 22 transition metals missed by 0.4 eV per atom on average, and a compound carries its elements' errors in proportion.", "The states at the Fermi level are averaged over about 0.1 eV.", "Our list of phases has no other structure of this formula, so none was compared."], "values": {"formation_energy_eV_per_atom": -0.692, "energy_above_hull_meV_per_atom": 55, "cohesive_energy_eV_per_atom": 4.28, "band_gap_eV": 0.0, "states_at_fermi_level_per_eV_per_atom": 0.42, "unenhanced_sommerfeld_coefficient_mJ_per_K2_per_mol_of_atoms": 0.98, "density_g_per_cm3": 7.73, "volume_Å3_per_atom": 22.84, "magnetic_order": "none", "formation_energy_with_spin_orbit_eV_per_atom": -0.687, "band_gap_with_spin_orbit_eV": 0.0, "states_at_fermi_level_with_spin_orbit_per_eV_per_atom": 0.41, "dimensions_of_bonding": 3, "is_polar": false, "nearest_neighbours_Å": {"Pd–Si": 2.4, "Pd–Sb": 2.59, "Ba–Pd": 3.24}, "neighbours": {"Ba": "12 Pd (3 at 3.24, 6 at 3.60 and 3 at 3.62 Å) and 1 Sb at 3.66 Å", "Pd": "1 Si at 2.40 Å, 1 Sb at 2.59 Å, 4 Pd (2 at 2.73 and 2 at 3.07 Å) and 4 Ba (1 at 3.24, 2 at 3.60 and 1 at 3.62 Å)", "Si": "6 Pd at 2.40 Å", "Sb": "6 Pd at 2.59 Å and 2 Ba at 3.66 Å"}, "lowest_mixture_of_other_formulas": [{"formula": "Pd3Si", "space_group": "Pnma", "share_of_atoms": 0.4, "formation_energy_eV_per_atom": -0.608, "structure_is_from": "the Materials Project"}, {"formula": "BaPd2", "space_group": "Fd-3m", "share_of_atoms": 0.3, "formation_energy_eV_per_atom": -0.648, "structure_is_from": "the Materials Project"}, {"formula": "BaPdSb", "space_group": "P-6m2", "share_of_atoms": 0.3, "formation_energy_eV_per_atom": -1.031, "structure_is_by_analogy": true}], "energy_above_that_mixture_meV_per_atom": 55}, "structure": {"cell": {"a": 6.904, "c": 16.595}, "sites": [["Ba", "6c", 0, 0, 0.2795], ["Pd", "18h", 0.1317, 0.8683, 0.1092], ["Si", "3a", 0, 0, 0], ["Sb", "3b", 0, 0, 0.5]], "relaxed_in": "r²SCAN", "before_relaxation": {"source": "a calculated one from the Alexandria database", "space_group": "R-3m", "cell": {"a": 6.964, "c": 16.723}, "sites": [["Ba", "6c", 0, 0, 0.2799], ["Pd", "18h", 0.1323, 0.8677, 0.1087], ["Si", "3a", 0, 0, 0], ["Sb", "3b", 0, 0, 0.5]]}}, "notes_on_the_results": {"notes": ["The formation energy is relative to bcc Ba, fcc Pd (ferromagnetic in r²SCAN, unlike the real metal; the moments lower that metal by about 10 meV per Pd atom), diamond Si and rhombohedral Sb.", "No lower state came from starting with parallel spins."]}, "run_times": {"relaxation_and_ground_state": ["The learned potential PET-MAD, first guess at the structure, which DFT may not use (10 atoms): 14 s on 4 vCPUs (AMD EPYC).", "r²SCAN single point, 5 runs (10 atoms): from 8 s (5×5×5 k-mesh, spin-polarised, light settings) to 40 s (432 k-points) on 4 vCPUs, summing to 95 s.", "r²SCAN relaxation (10 atoms, 243 k-points, 5 steps): 8 s on 16 vCPUs (AMD EPYC).", "r²SCAN single point with band energies (10 atoms, 6×6×6 k-mesh, bands at 111 k-points): 10 s on 16 vCPUs (AMD EPYC).", "r²SCAN single point with density of states (10 atoms, 108 k-points, 864-point k-mesh for the density of states): 7 s on 16 vCPUs (AMD EPYC).", "r²SCAN+SOC single point with density of states (10 atoms, 108 k-points, 864-point k-mesh for the density of states): 26 s on 16 vCPUs (AMD EPYC).", "Together these used 21 vCPU-minutes."]}}